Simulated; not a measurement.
{"formula": "BaRh2", "space_group": "Fd-3m", "property": "electron–phonon coupling and superconductivity", "method": {"name": "An attempt at harmonic phonons and their coupling to the electrons by linear response in r²SCAN, without spin–orbit coupling", "program": "dft", "known_error": "In our tests, several metals that have been made had an imaginary phonon in PBEsol, and of the 48 that didn't, three had one in r²SCAN."}, "notes": ["The run wasn't on the structure given, but on the one to which it relaxes again in r²SCAN without moments.", "The remaining notes are on the crystal's structure and ground state.", "A real form can lie above another if it is made at high pressure or temperature. DFT can also misrank two forms, as r²SCAN puts rutile above anatase, and hcp Co above bcc."], "caution": "The crystal's structure or ground state is in some doubt; see the notes after the results.", "structure": {"origin_choice": 2, "cell": {"a": 7.859}, "sites": [["Ba", "8a", 0.125, 0.125, 0.125], ["Rh", "16d", 0.5, 0.5, 0.5]], "relaxed_in": "r²SCAN", "starting_structure": "a calculated one from the Materials Project"}, "values": {"electron_phonon_coupling_lambda": null, "superconducting_temperature_K": null}, "measured": ["The measured electron–phonon coupling is 0.801, by McMillan's formula from the critical temperature (quoted by Yu et al., arXiv:2407.10268, 2024).", "The coupling isn't measured directly. It is fitted to a tunnelling spectrum, or worked out from the critical temperature with an assumed Coulomb repulsion."], "ground_state": {"method": "r²SCAN", "program": "dft", "energy_above_hull_meV_per_atom": 42, "magnetic_order": "ferromagnetic"}, "notes_on_the_results": {"notes": ["No value is given. The ground state has moments, which a run in PBEsol didn't keep, and this calculation is of the crystal without them.", "In r²SCAN it has an imaginary harmonic phonon, of 3.1i meV at q = (0.33, 0.33, 0.33) in the reciprocal axes of the cell that is given. The crystal may distort, or be held by its atoms' own motion, or the functional may be wrong. A mode this small can also come from too few k-points. Over the two modes of that frequency, Rh has 86% of the atoms' mean square displacement and Ba 14%. Of the mean square motion between Rh and its nearest neighbours (Rh), 39% is along the bonds and the rest across them. The run stops at the first phonon past about 2.5i meV, so any that it hadn't reached may be more strongly imaginary. There were 2 runs, in which the phonons' mesh, the k-points and the Fermi surface's mesh stood for supercells of the following widths. At 14, 41 and 109 Å, some phonons came out imaginary between the calculated wavevectors. At 17, 33 and 111 Å, a calculated phonon was imaginary, at 3.1i meV.", "The remaining notes are on the crystal's structure and ground state.", "The crystal lies 42 meV per atom above another structure of this formula, one from our own calculations in space group P4_332.", "DFT often gives a metal weak moments that the real one lacks, so this one's may not be real."]}, "run_times": {"this_property": ["r²SCAN single point, 2 runs (6 atoms): 5 s (4×4×4 k-mesh) and 7 s (9×9×9 k-mesh) on 4 vCPUs (AMD EPYC).", "r²SCAN relaxation (6 atoms, 7×7×7 k-mesh, 2 steps): 7 s on 4 vCPUs (AMD EPYC).", "r²SCAN DFPT electron–phonon coupling with its ground state, Boltzmann resistivity and Eliashberg equations, stopped early after an imaginary phonon, 2 runs (6 atoms): 5.0 min (6×6×6 k-mesh, 3×3×3 q-mesh) and 41 min (432 k-points, 16-point q-mesh) on 16 vCPUs (AMD EPYC).", "Together these used 12 vCPU-hours."]}}